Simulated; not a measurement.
{"formula": "SmScGe", "space_group": "I4/mmm", "property": "optical response and colour of a metal", "method": {"name": "r²SCAN", "program": "our DFT code", "known_error": "In our tests on 21 metals, its reflectance near 633 nm missed the measured one by 4 percentage points in the median, but by 19 to 28 in copper, TiN and AuAl₂, and in an earlier test by 38 in VN."}, "notes": ["The spectrum is that of independent particles, without local fields or spin–orbit coupling. The free electrons' damping isn't calculated, but taken as 0.1 eV. The transitions between bands are smeared by 0.1 eV, and their lifetimes, which would smooth peaks and dips, are left out.", "A reflectance is a flat surface's at normal incidence, and the colour is that of its mirror reflection in daylight. They and ε are means over polarisations. The film is free-standing and has that mean ε, and the sunlight is AM1.5G. The sphere is far smaller than the wavelength, and a value for a range is a mean over photon energy.", "These are the figures of the magnetic order that is given, and can change much with that order. The plasma energy and colour can be far off if the moments are false. The 4f electrons of Sm are held in the core, so every transition from or to them is missing.", "The lowest plasmon is taken as the first energy at which ε₁ rises through zero with an ε₂ under 2, or under 5 if that zero is sharp. The strongest peak of energy loss can lie far higher. Over 8 eV ε₁ often grazes zero, so the plasmon can be many eV wide, and another zero could have counted. Its energy hasn't been tested against measurement.", "The remaining notes are on the crystal's structure and ground state.", "Sm is calculated as trivalent, with its 4f electrons held in the core, so their moment and levels are left out. Its PAW file is pslibrary's, regenerated with an added f projector that was set by agreement with VASP.", "r²SCAN can give a metal moments that are too large, or that the real one lacks, and can choose the wrong order."], "structure": {"cell": {"a": 4.281, "c": 15.799}, "sites": [["Sm", "4e", 0, 0, 0.1776], ["Sc", "4c", 0, 0.5, 0], ["Ge", "4e", 0, 0, 0.3759]], "relaxed_in": "r²SCAN", "starting_structure": "a calculated one from the Open Quantum Materials Database"}, "values": {"unscreened_plasma_energy_of_free_electrons_eV": 2.19, "least_unscreened_plasma_energy_over_polarisations_eV": 1.45, "polarisation_of_plasmon_and_onset": "across c", "lowest_plasmon_eV": 14.34, "interband_onset_eV": null, "reflectance_percent": {"450 nm": 45, "550 nm": 48, "633 nm": 51, "650 nm": 50}, "permittivity_at_633_nm": {"ε1": 5.1, "ε2": 21}, "interband_ε2": {"0.5 eV": 20, "0.75 eV": 16, "1 eV": 15, "1.25 eV": 15, "1.5 eV": 17, "2 eV": 20, "3 eV": 11, "5 eV": 9.8}, "colour_CIELAB": {"L*": 75, "a*": 2, "b*": 4, "C*": 5}, "sunlight_absorbed_by_an_opaque_piece_percent": 54, "daylight_through_a_10_nm_film_percent": 28, "width_of_hyperbolic_range_eV": 0.0, "absorption_of_a_small_sphere_in_water_um2_per_um3": {"400 to 700 nm": 16, "700 to 1350 nm": 4.5}, "mean_interband_ε2_from_800_to_2500_nm": 16}, "ground_state": {"method": "r²SCAN", "program": "our DFT code", "energy_above_hull_meV_per_atom": 0, "magnetic_order_without_4f_moments": "ferromagnetic"}, "notes_on_the_results": {"notes": ["The free electrons' plasma energy is 2.19 eV (2.5 across c and 1.5 along c). The plasmon is given for light polarised across c, where the crystal conducts best. That polarisation's ε₁ first rises through zero at 0.54 eV, but with an ε₂ of 20 that is too damped to count as a plasmon. The lowest zero that is sharp, or has little loss, is the plasmon at 14.34 eV.", "Up to 8 eV, the mean ε₂ of the transitions between bands has local peaks of 21 at 1.8 eV and 11 at 4.5 eV. For light polarised across c, the ε₂ of the transitions between bands is already over 1 at 0.3 eV, the lowest energy that is looked at, so no onset is given. A clear window, in which it stays under 1 just above the plasmon, is looked for only where the plasmon lies under 5 eV.", "At 633 nm, by axis, ε is 7.8 + 17i across c and −0.43 + 28i along c. Depending on the polarisation, it reflects 46% across c and 59% along c, a contrast of 13 points.", "The absorption of a small sphere of it in water has no strong, clear peak between 0.5 and 5 eV, but rises to 47 μm² per μm³ by 5 eV. The sphere's plasmon needs ε₁ near −3.5 and a small ε₂.", "From 1.95 eV to 2.88 eV, ε₁ is negative for one polarisation and positive for another, and that is the widest of several such stretches. But to count as hyperbolic it has to be larger in size than ε₂ in both, and no such range is 0.05 eV wide. Within that stretch it comes nearest at 2.16 eV, where ε is 5.1 + 16i across c and −5.4 + 18i along c."]}, "run_times": {"this_property": ["Our DFT code, r²SCAN single point with independent-particle optics (6 atoms, 576 k-points, 61 empty bands, spin-polarised): 7.7 min on 4 vCPUs (AMD EPYC)."]}}